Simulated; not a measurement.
{"material": "amorphous Si₈₃N₁₇ at 2.543 g/cm³", "nominal_atomic_percent": {"N": 17.0, "Si": 83.0}, "how_its_cells_were_made": "Learned potentials (NEPs) cooled 6 melts of about 100 atoms (starting temperature 2600 to 3100 K) at 5.4 to 84 K/ps, at the stated density. Of several coolings of each, the amorphous one of lowest energy was annealed by the learned potential PET-MAD. The amorphous ones were 6 from NEP89. VASP, in r²SCAN+rVV10 without spin, then relaxed each glass's atoms at 0 K. Springs hindered gas molecules from forming while it was hot. The density is an input. So fast a quench leaves far more dangling bonds than a real film has, and the composition may really crystallise or unmix.", "cell": "Number 6 of 6. One cell's values scatter about the glass's.", "atoms_in_the_cell": {"N": 16, "Si": 81}, "structure": {"method": "A learned potential's quench, last relaxed in r²SCAN+rVV10 by our DFT code.", "cubic_cell_side_angstrom": 11.773, "positions_angstrom": {"N": [[6.81, 5.74, 1.32], [2.58, 0.89, 9.13], [2.72, 9.04, 9.98], [3.64, 9.48, 1.91], [11.68, 9.69, 9.84], [8.9, 7.57, 2.35], [10.66, 6.55, 4.7], [5.21, 9.41, 11.38], [10.3, 0.23, 9.01], [3.33, 5.06, 7.75], [3.03, 11.28, 11.5], [3.5, 7.09, 3.55], [6.35, 8.58, 2.0], [1.16, 9.63, 0.6], [4.71, 10.96, 9.22], [4.37, 7.02, 0.84]], "Si": [[5.21, 3.54, 3.74], [6.16, 4.94, 5.42], [1.09, 2.54, 11.66], [6.44, 2.93, 10.96], [10.11, 6.04, 11.25], [2.28, 0.79, 4.97], [5.85, 0.57, 1.73], [10.02, 7.19, 7.91], [7.53, 0.9, 10.46], [6.3, 8.66, 6.29], [1.87, 0.51, 10.66], [0.26, 4.23, 6.43], [8.44, 3.69, 8.17], [7.16, 6.95, 4.85], [7.23, 7.08, 2.41], [1.88, 2.39, 8.64], [10.45, 4.82, 4.78], [10.31, 0.35, 0.44], [2.73, 3.67, 6.98], [0.21, 8.39, 1.38], [1.15, 9.63, 6.37], [9.66, 10.8, 7.87], [3.86, 0.24, 8.18], [6.45, 10.95, 9.19], [10.83, 10.21, 3.68], [1.05, 9.15, 4.09], [2.5, 6.37, 4.84], [4.42, 3.82, 11.6], [6.98, 2.44, 2.7], [0.61, 6.62, 11.16], [3.29, 6.29, 2.0], [9.86, 4.2, 0.88], [3.03, 10.91, 6.35], [5.52, 5.93, 0.09], [3.89, 2.45, 5.31], [7.16, 10.03, 2.67], [9.59, 1.87, 9.28], [0.99, 6.22, 1.67], [1.99, 7.58, 6.83], [9.01, 8.85, 3.58], [11.51, 2.39, 7.77], [7.44, 10.64, 7.13], [5.76, 11.46, 3.94], [10.56, 2.48, 11.31], [8.77, 9.49, 11.32], [6.18, 3.54, 8.62], [1.82, 0.58, 2.69], [8.39, 4.05, 5.8], [3.66, 3.99, 2.05], [10.98, 10.84, 5.97], [10.12, 9.08, 9.31], [3.29, 8.83, 3.49], [1.15, 8.91, 10.76], [8.1, 11.46, 0.68], [8.33, 2.06, 4.59], [7.55, 4.11, 1.07], [3.24, 7.82, 8.83], [2.42, 3.88, 10.39], [11.2, 3.83, 2.8], [11.3, 0.29, 2.48], [10.53, 1.86, 3.94], [5.32, 1.83, 7.17], [6.72, 9.06, 10.53], [11.44, 11.38, 10.25], [2.06, 4.09, 4.72], [2.27, 5.75, 9.11], [3.93, 10.18, 10.51], [0.38, 6.16, 7.73], [0.38, 6.95, 3.91], [0.09, 1.23, 5.77], [9.75, 7.89, 0.86], [8.75, 5.78, 9.31], [6.7, 6.81, 9.95], [5.05, 5.29, 7.53], [1.58, 2.89, 2.15], [4.62, 9.82, 5.11], [9.38, 7.45, 5.5], [4.9, 8.64, 1.09], [6.88, 0.65, 5.75], [5.43, 7.47, 8.13], [2.48, 10.59, 1.22]]}}, "density": {"method": "It's an input.", "g_per_cm3": 2.54}, "pressure": {"method": "The static pressure at that density, in r²SCAN+rVV10 by our DFT code.", "known_error": "It was within 1.5 GPa of VASP's in 19 films. It depends on the quench, and isn't a prediction of a deposited film's stress.", "gpa": 2.1}, "thermal_conductivity": {"method": "Calculated by the harmonic theory of Allen and Feldman, in r²SCAN+rVV10 without spin, by our plane-wave PAW DFT code. That relaxed the cell's atoms again at its volume, to 0.003 eV/Å, and found its force constants by perturbation theory, at 500 eV and the k-point (¼, ¼, ¼). They were interpolated to 4×4×4 wavevectors, with the long-ranged forces of the Born charges. A mode's diffusivity sums its couplings to the others by the heat flux, and we gave that sum's delta function a Gaussian's standard deviation of 1.3 meV, which is four spacings of the lower half of the modes. The modes have Bose–Einstein statistics, and the structure is frozen at every temperature. Anharmonicity, the long free paths of sound waves, any electrons' heat and a film's interfaces are left out.", "known_error": "It failed its check, and can read far too low. For 17 films of silicon nitride, silicon and carbon at room temperature, it gave a median 0.7 of the measured value, and 0.4 to 1.0 for eight in ten. It told them apart no better than one constant does. Hydrogenated silicon came out at a third of the measured value, and a bulk diamond-like carbon at under a tenth. Three carbon films read 0.8 to 1.5 at room temperature, and 0.4 to 0.9 at 100 K.", "cautions": ["Some of these results are doubtful; see the notes after them."], "at_300_k_w_per_m_k": 0.758, "along_x_y_and_z_at_300_k_w_per_m_k": [0.798, 0.707, 0.771], "by_temperature_w_per_m_k": {"100 K": 0.422, "150 K": 0.575, "200 K": 0.667, "250 K": 0.723, "300 K": 0.758, "400 K": 0.798, "500 K": 0.819, "600 K": 0.831}, "notes_on_the_results": {"cautions": ["In this cell, halving or doubling the Gaussian changes the value at 100 K by 13%."]}}, "dielectric_response": {"method": "Perturbation theory in r²SCAN+rVV10 by our DFT code, on a shifted 2×2×2 mesh, with the ions' part from the harmonic modes at Γ. One soft mode can dominate that part in a cell.", "known_error": "These weren't checked against measurements, and defect levels in a quenched cell's gap can inflate them. In 16 cells the electronic constant was a median 7% above that of a method in VASP, and the static one 11%.", "electronic_dielectric_constant": 17.2, "static_dielectric_constant": 20.8, "mean_born_charges_e": {"N": -3.56, "Si": 0.7}}, "run_times": ["r²SCAN+rVV10 relaxation, perturbation theory with a field and Allen–Feldman sums in our DFT code (97 atoms): 800 s on 16 vCPUs (AMD EPYC)."]}